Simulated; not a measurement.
{"formula": "TiPtAl", "space_group": "P6_3/mmc", "property": "electric field gradients and quadrupole couplings", "method": {"name": "r²SCAN", "program": "dft", "known_error": "In our tests on 74 crystals, none a known magnet or with a U, 83 quadrupole couplings lay typically 10% from the measured ones, but small ones can be far off, and in four salts with nearly degenerate d orbitals Fe's Mössbauer splittings were mostly 1.6 to 3 times too large."}, "notes": ["The gradients are for atoms at rest. Vzz is the tensor's principal value of largest size. A coupling is the size of eQVzz/h, for the isotope's tabulated quadrupole moment Q (Stone, IAEA, INDC(NDS)-0833, 2021).", "Spin–orbit coupling is left out, which can move the gradients at and beside Pt. In our tests it moved some heavy elements' by next to nothing, and Bi's in Bi₂Se₃ by over half.", "The remaining notes are on the crystal's structure and ground state.", "A real form can lie above another if it is made at high pressure or temperature. DFT can also misrank two forms, as r²SCAN puts rutile above anatase, and hcp Co above bcc.", "r²SCAN can give a metal moments that are too large, or that the real one lacks, and can choose the wrong order."], "caution": "Some of these results are doubtful; see the notes after them.", "values": {"sites": {"Ti": {"Vzz_1e21_V_per_m2": -4.04, "asymmetry": 0.0, "isotope": "49Ti", "quadrupole_coupling_size_MHz": 24.1, "highest_NQR_line_MHz": 5.17}, "Pt": {"Vzz_1e21_V_per_m2": null}, "Al": {"Vzz_1e21_V_per_m2": 3.06, "asymmetry": 0.0, "Vzz_axis": "along c (towards a neighbouring Pt)", "isotope": "27Al", "quadrupole_coupling_size_MHz": 10.9, "highest_NQR_line_MHz": 3.26}}}, "structure": {"cell": {"a": 4.395, "c": 5.496}, "sites": [["Ti", "2a", 0, 0, 0], ["Pt", "2c", "1/3", "2/3", 0.25], ["Al", "2d", "1/3", "2/3", 0.75]], "relaxed_in": "r²SCAN", "starting_structure": "a calculated one from the Materials Project"}, "ground_state": {"method": "r²SCAN", "program": "dft", "energy_above_hull_meV_per_atom": 9, "magnetic_order": "antiferromagnetic"}, "notes_on_the_results": {"notes": ["In 10²¹ V/m², Vzz comes out as +23.2 (asymmetry 0.00) at Pt. That isn't given as a value, since it's what is left of large parts that cancel, on which our codes have disagreed.", "By Löwdin's projections, Al's p orbital along the axis of Vzz holds 0.77 electrons, and the two across it 0.93 each on average. These counts move charge from anions to cations, so they compare only between sites with like neighbours, and to about 0.03 electron. So small an imbalance says little about the gradient.", "At Ti, a coarser mesh of k-points may change the gradient by up to a quarter, or by 0.04 × 10²¹ V/m² where it is small.", "The gradients are those of the magnetic state, whose order, uneven filling of the orbitals or slight distortion can give a site a gradient or an asymmetry that the structure's symmetry forbids. Where it makes a site's atoms differ, the largest is given. Vzz runs from +2.91 to +3.06 at Al and from +21.8 to +23.2 at Pt. An NQR line leaves out the hyperfine field of that order, which would split it.", "The remaining notes are on the crystal's structure and ground state.", "The crystal lies 9 meV per atom above another structure of this formula, one built by analogy with a form of HfPtAl, in space group P-62c.", "In its magnetic order, a distortion shifts atoms by up to 0.02 Å, which is averaged out in the structure that is given."]}, "run_times": {"this_property": ["r²SCAN single point with electric field gradients, 2 runs (12 atoms, spin-polarised): 27 s (605 k-points) and 39 s (1,350 k-points) on 16 vCPUs (AMD EPYC).", "r²SCAN single point (12 atoms, 864 k-points, spin-polarised): 67 s on 16 vCPUs (AMD EPYC).", "Together these used 35 vCPU-minutes."]}}